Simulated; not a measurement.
{"formula": "Y4TiO4Se4", "space_group": "C2/m", "property": "point defect", "of": {"defect": "Se vacancy", "site": ["Se", "4i", 0.1162, 0, 0.6332]}, "method": {"name": "DD-RSH-CAM supercell at one k-point, with the atoms held where r²SCAN left them after a search in PBEsol, and corrected for its size", "program": "Our DFT code for the hybrid's energies, with VASP 6.6.1 for the search and the defect's orbitals, our DFT code for the band gap and the permittivities, and pydefect 0.10.1 for the correction", "known_error": "Seven anion vacancies' levels were 0.2 eV from measured ones on average. Those checks against measurement, and any on this hybrid's levels in the notes, took its energies from VASP, and weren't repeated with our DFT code's, which are used here."}, "notes": ["Charges from +2 to 0 were calculated, in a supercell of 52 atoms whose images lie 9.6 Å apart. There, at one mean-value k-point, away from Γ, VASP relaxed six defect structures with PBEsol, and then, with r²SCAN, the best at each charge that the defect held. A relaxation stops, often at its first step in the second functional, once it is predicted to gain under 4 meV more in the first or 8 meV in the second, and that gain is counted. One that runs out of steps may have up to 50 meV left. The size correction (after Kumagai and Oba) uses a static permittivity taken as 15 to over 200 by axis. In our DFT code's perturbation theory with r²SCAN a polar vibration is imaginary, at 120i cm⁻¹, so the crystal has no static permittivity of its own, and that vibration is taken as real and very soft. Of two sites it is on the one that is lowest at a charge of +2, by 0.23 eV in PBEsol. Its other charges were started only there, and on another site its levels may differ."], "caution": "Some of these results are doubtful; see the notes after them.", "structure": {"cell": {"a": 15.686, "b": 3.719, "c": 9.623, "beta": 117.78}, "sites": [["Y", "4i", 0.2227, 0, 0.3284], ["Y", "4i", 0.4745, 0, 0.6688], ["Ti", "2a", 0, 0, 0], ["O", "4i", 0.0519, 0, 0.2223], ["O", "4i", 0.3173, 0, 0.59], ["Se", "4i", 0.1162, 0, 0.6332], ["Se", "4i", 0.3774, 0, 0.9837]], "relaxed_in": "r²SCAN", "starting_structure": "a guess, made by putting other elements into another crystal's structure, and relaxing or resizing it with learned potentials"}, "values": {"host_band_gap_eV": 1.56, "stable_charges": [2, 1, 0], "further_charges_may_be_stable": true, "transition_levels": [{"charges": "+2/+1", "above_valence_band_eV": 1.26, "below_conduction_band_eV": 0.29}, {"charges": "+1/0", "above_valence_band_eV": null, "below_conduction_band_eV": null}]}, "ground_state": {"method": "r²SCAN", "program": "our DFT code", "energy_above_hull_meV_per_atom": 0, "magnetic_order": "none"}, "notes_on_the_results": {"notes": ["By its imaginary polar vibration the perfect crystal would distort at 0 K, and these numbers are for the undistorted form.", "VASP then ran DD-RSH-CAM on two of the defect's structures and on the perfect cell, with the atoms held. Those are the states that were stable in r²SCAN or might become so, and the hybrid hasn't tested any other charge. The valence-band top is the perfect cell's highest level, moved by r²SCAN's step from its k-point to the true top, and the gap of 1.6 eV is DD-RSH-CAM's by our DFT code. DD-RSH-CAM's share of exact exchange falls from 100% at short range to 13% at long range, which is the inverse of the crystal's electronic permittivity, and is half way between at 0.4 Å. Where a band edge is made of d levels whose shell isn't full, DD-RSH-CAM's gap can be far too wide: by 1 to 3 eV in the monoxides from MnO to NiO (Liu et al., 2020, J. Phys.: Condens. Matter 32, 015502). In our tests it is 0.7 eV too wide in TiO₂, whose shell is empty, and in LiCoO₂, whose cobalt has no moment, it is 6.5 eV where HSE06 gives 4.2. Our DFT code then ran each of VASP's DD-RSH-CAM supercells again, with its own PAW files, starting from VASP's spins, and sought no other spin. The hybrid's energies and forces, the potentials for its size corrections and the perfect cell's levels are all our DFT code's. VASP's runs give only the shapes and heights of the defect's orbitals, which decide whether a state counts, and the atoms' shares of the spin.", "As the Fermi level rises through the gap, the defect's charge goes from +2 to +1, then 0. (+2/+1) lies 1.26 eV above the valence-band top and 0.29 eV below the conduction-band bottom. (+1/0) isn't settled: at a charge of 0, a further electron may well be held like the one before it, but this method can't show by how much. It isn't known whether the defect can turn negative.", "Counting from the valence-band top, the study from r²SCAN's energies, in HSE06's gap of 1.2 eV, has (+2/+1) shallow, about 0.013 eV from the conduction-band bottom by a hydrogen-like model; (+1/0) shallow, under 0.01 eV from the conduction-band bottom by a hydrogen-like model.", "At a charge of +2, its 6 nearest Y (at first 3.02 to 3.17 Å away) move about 0.1 Å outwards, its nearest Se (at first 3.34 Å away) moves about 0.65 Å inwards, and its 5 nearest O (at first 3.35 to 3.60 Å away) move about 0.05 Å inwards. At a charge of +1, with one unpaired electron and 85% of the atoms' spin on one Ti, its 6 nearest Y (at first 3.02 to 3.17 Å away) move about 0.1 Å outwards, its nearest Se (at first 3.34 Å away) moves about 0.65 Å inwards, and its 5 nearest O (at first 3.35 to 3.60 Å away) move about 0.05 Å inwards.", "At a charge of +1, DD-RSH-CAM leaves a force of 1.0 eV/Å, net of any in the perfect cell, on an atom, so that state might gain up to some tenths of an eV by relaxing.", "The remaining notes are on the crystal's structure and ground state.", "At its size, the gap in r²SCAN is typically 20 to 40% too narrow, by our tests, and can be under half the real one."]}, "run_times": {"this_property": ["Our DFT code, r²SCAN DFPT permittivity and Born charges with their ground state (13 atoms, 160 k-points, 810-point k-mesh for the density and further k-points of its own for the field's response): 6.5 min on 16 vCPUs (AMD EPYC).", "Our DFT code, RPA@r²SCAN dielectric matrix at one q-point with its ground state (13 atoms, 3 k-points, 1,036 empty bands, 150 eV screening cutoff): 23 s on 16 vCPUs (AMD EPYC).", "Our DFT code, DD-RSH-CAM single point (13 atoms, 81 k-points): 4.7 min on 16 vCPUs (AMD EPYC).", "Our DFT code, DD-RSH-CAM's screened stand-in single point with band energies (13 atoms, 81 k-points, bands at 5 k-points): 4.9 min on 16 vCPUs (AMD EPYC).", "Our DFT code, r²SCAN single point (13 atoms, 48 k-points): 14 s on 4 vCPUs (AMD EPYC).", "Our DFT code, HSE06 single point with band energies (13 atoms, 81 k-points, bands at 5 k-points): 4.1 min on 16 vCPUs (AMD EPYC).", "Our DFT code, r²SCAN single point with band energies (13 atoms, 81 k-points, bands at 4 k-points): 12 s on 4 vCPUs (AMD EPYC).", "Our DFT code, r²SCAN DFPT Γ-point phonons, permittivity and Born charges with their ground state (13 atoms, 160 k-points, 810-point k-mesh for the density and further k-points of its own for the field's response): 7.6 min on 16 vCPUs (AMD EPYC).", "pydefect, finite-size charge corrections, 9 runs: 2 to 4 s each on 4 vCPUs (AMD EPYC), summing to 27 s.", "Our DFT code, DD-RSH-CAM single point of a supercell, 3 runs (1 k-point): from 2.4 min (51 atoms) to 25 min (51 atoms, spin-polarised) on 4 vCPUs (Intel Xeon), summing to 34 min.", "Its runs, timed or not, include those on the perfect crystal, and the semilocal search for the defect's structures."]}}